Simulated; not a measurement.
{"material": "amorphous SiO₂/largely crystalline HfO₂ with an oxide layer of La", "family": "dipole layers between amorphous silica and largely crystalline hafnia", "design": {"dopant": "La", "codopant": null, "share": 50}, "added_cations_1e14_per_cm2": {"La": 7.26}, "method": "Learned potentials made this structure. NEP89 quenched the two films, and PET-MAD relaxed them, and then, with every mass set to 25 u, melted the middle of the stack at 5000 K, held it at 3200 K for 4.5 ps, cooled it to 1400 K in 9 ps and then to 100 K, and relaxed it. r²SCAN at 500 eV (PAW, Γ point, dipole correction) then relaxed it for up to 12 steps, towards 0.12 eV/Å. Atoms tagged 0 stayed where the potentials put them, and those tagged 2 moved as one body. The undoped stacks' and crystalline oxides' values were calculated beforehand in the DFT code, with the same PAW files. A threshold shift is the vacuum step of a blank, which is the same stack with a layer of HfO₂, less this stack's.", "check_against_measurements": "This method missed its check: for six elements, differences between mean shifts were 0.32 V off, where 0.25 was allowed and predicting no change gives 0.44. That supports a large change's direction, and not its size. The other quantities are unchecked.", "limits": "There is no silicon channel, gate metal or fixed charge, and the layer was put at the interface by hand. The potentials have no explicit long-range electrostatics. PET-MAD's energies favour large dipoles more than r²SCAN's do, so it probably exaggerates differences between layers. The slab's free faces can set its gap. The melt's height is fixed by an assumed volume for each oxide, which the added thickness mostly repeats.", "note": "This is one small glass. Its step scatters from glass to glass by 0.6 to 1.2 V, depending on the layer, so only the mean of many is a prediction. A state's shares are as the DFT code divides it among the atoms, and another division would give other shares.", "zero_of_the_shifts": "The blank only adds HfO₂ to HfO₂, which should shift nothing, yet its vacuum step lies 0.26 ± 0.05 V from that of the stack with no layer, for an unknown cause. So the zero of these shifts is unsure by about that much, and those from the blank were mostly more negative than the measured ones.", "threshold_shift_of_all_cells_V": {"mean": -0.573, "standard_error": 0.06, "cells": 127, "mean_from_the_stack_with_no_layer": -0.309}, "r2SCAN": {"vacuum_step_hafnia_less_silica_eV": -1.133, "slab_gap_eV": 4.206, "highest_filled_state_shares": {"O": 0.93, "Si": 0.0, "Hf": 0.06, "La": 0.01}, "lowest_empty_state_shares": {"O": 0.49, "Si": 0.02, "Hf": 0.34, "La": 0.16}, "threshold_shift_V": -0.46, "largest_force_left_eV_per_angstrom": 0.109, "dopants": {"La": {"effective_coordination_number": 5.38, "oxygen_bond_angstrom": 2.436, "share_of_its_oxygens_on_Si": 0.45, "share_of_its_oxygens_on_Hf": 0.55}}, "Si_O_Si_bridges": 41, "oxygens_on_one_Si": 14, "O_O_bonds": 0}, "structure_from_the_learned_potentials": {"cell_angstrom": [10.5, 10.5, 30.0], "elements": "O O O Si O O Si O O Si Si Si O O Si Si O Si O Si O Si Si Si O O Si O Si O O O Si Si O O Si O O Si O O Si O O O O O O O O O O Si O Si Si O O Si O O O O O O O O Si O O O O O O O Hf Hf Hf Hf Hf Hf O Hf O Hf O O O O Hf O Hf O O O Hf O O Hf O O O O O O Hf Hf O O O O Hf Hf O O O O O O O O O O Hf O O O O O Hf Hf Hf Hf O Hf O Hf O O O O O Hf O La La La O O O La O O O O La O La La La O O O", "tags": "10010000100000111011110111110010001010000100001011110011000110000111010121122221211111121222112222112211111121212121211121222121221122221212122111111111111111111111", "positions_angstrom": [[5.425, 7.024, 15.87], [1.394, 6.51, 7.672], [8.62, 4.161, 5.415], [0.759, 6.676, 11.37], [8.257, 10.079, 8.954], [5.277, 7.773, 5.886], [3.845, 8.242, 6.454], [9.301, 0.424, 6.853], [5.08, 8.803, 9.869], [4.896, 7.31, 9.165], [1.675, 0.043, 9.04], [8.517, 4.153, 8.542], [9.757, 8.275, 7.586], [2.667, 0.768, 8.003], [8.285, 10.38, 10.618], [7.566, 2.895, 10.904], [4.458, 0.216, 11.866], [6.628, 7.547, 6.74], [4.462, 6.265, 10.262], [3.303, 1.194, 11.15], [3.962, 2.105, 10.035], [5.295, 9.366, 11.331], [4.367, 3.67, 6.457], [8.487, 6.097, 16.595], [9.418, 9.658, 11.48], [0.135, 5.177, 11.688], [9.684, 5.703, 12.96], [10.485, 7.225, 12.795], [2.022, 5.938, 6.289], [6.277, 7.185, 8.307], [6.83, 9.913, 11.416], [3.202, 4.806, 6.323], [3.911, 0.792, 6.992], [8.727, 9.536, 7.504], [6.454, 2.505, 9.806], [3.847, 7.892, 8.058], [3.94, 6.37, 15.826], [3.892, 2.138, 6.034], [4.679, 3.568, 8.047], [0.535, 7.675, 8.392], [0.061, 2.708, 6.583], [10.163, 4.716, 14.19], [7.195, 4.681, 6.085], [7.486, 8.92, 6.672], [1.434, 8.998, 8.636], [0.747, 5.16, 5.572], [8.135, 5.913, 12.977], [3.81, 9.864, 6.212], [0.22, 7.14, 9.919], [8.41, 1.482, 10.997], [0.474, 9.429, 16.215], [2.635, 2.237, 12.147], [7.202, 4.192, 7.623], [10.064, 4.243, 6.234], [4.717, 8.132, 12.253], [3.943, 6.716, 11.784], [5.148, 2.332, 8.975], [7.341, 6.294, 6.024], [0.371, 0.977, 8.839], [10.344, 4.062, 15.675], [2.226, 0.141, 10.552], [2.702, 7.331, 5.7], [9.688, 4.899, 7.686], [8.979, 2.593, 8.659], [5.714, 4.137, 5.607], [2.331, 6.962, 11.58], [4.354, 5.567, 12.749], [8.202, 4.282, 10.168], [9.943, 1.676, 7.708], [7.578, 4.941, 15.945], [5.21, 1.019, 7.988], [7.817, 10.132, 14.631], [10.066, 0.894, 24.585], [2.457, 1.028, 17.41], [10.065, 2.111, 19.708], [1.316, 3.288, 22.57], [3.069, 4.705, 23.051], [1.316, 2.042, 24.157], [8.322, 7.287, 24.16], [1.891, 2.375, 13.935], [6.568, 4.706, 23.05], [8.436, 3.197, 20.418], [6.51, 9.73, 20.933], [8.436, 8.428, 20.494], [8.879, 7.409, 15.748], [3.18, 0.335, 19.185], [6.555, 4.458, 20.9], [8.328, 8.536, 22.578], [7.635, 1.236, 17.736], [1.318, 5.815, 22.77], [10.069, 9.951, 23.063], [1.32, 8.537, 22.577], [3.054, 5.778, 19.27], [4.827, 6.849, 18.983], [10.072, 8.583, 24.54], [3.068, 8.585, 24.533], [8.318, 2.04, 24.155], [3.066, 3.338, 24.526], [3.05, 7.215, 20.76], [6.47, 5.688, 19.238], [10.067, 3.336, 24.531], [4.817, 0.567, 22.767], [3.227, 9.724, 20.925], [1.453, 9.639, 18.969], [8.067, 9.474, 18.752], [2.866, 7.523, 15.308], [4.82, 8.281, 20.49], [7.608, 3.004, 16.824], [4.82, 5.819, 22.762], [6.736, 7.19, 20.55], [6.565, 3.336, 24.521], [5.133, 10.092, 15.444], [3.066, 9.953, 23.06], [6.515, 0.399, 19.241], [3.073, 6.142, 24.579], [3.121, 4.437, 20.926], [8.32, 0.563, 22.771], [10.054, 4.36, 20.939], [4.882, 9.601, 18.824], [1.872, 4.051, 18.71], [3.067, 0.897, 24.582], [9.932, 7.236, 20.356], [1.315, 0.565, 22.772], [4.815, 3.293, 22.567], [6.567, 9.954, 23.059], [6.765, 1.938, 20.515], [6.569, 6.143, 24.578], [9.432, 2.768, 16.022], [8.323, 3.288, 22.569], [8.32, 5.816, 22.767], [1.231, 3.234, 20.373], [4.805, 3.031, 20.429], [4.816, 2.043, 24.151], [4.821, 7.289, 24.157], [10.068, 6.141, 24.583], [10.069, 4.703, 23.055], [3.123, 5.88, 17.183], [1.319, 7.288, 24.162], [4.832, 4.322, 18.866], [6.57, 8.585, 24.531], [2.866, 1.93, 20.393], [4.819, 8.541, 22.575], [6.565, 0.896, 24.58], [1.174, 8.256, 20.459], [1.38, 3.578, 15.614], [9.766, 9.471, 13.75], [6.098, 1.0, 13.928], [0.97, 7.246, 16.737], [3.478, 1.831, 14.815], [6.944, 3.116, 12.38], [1.055, 0.673, 14.082], [6.77, 8.807, 16.366], [6.198, 2.702, 15.511], [7.75, 3.982, 18.642], [10.042, 9.724, 20.927], [7.784, 6.62, 17.958], [10.152, 0.281, 18.042], [9.973, 5.258, 16.76], [2.811, 10.085, 15.535], [3.513, 3.269, 16.908], [6.205, 4.899, 13.873], [4.155, 4.855, 15.236], [1.45, 6.935, 18.875], [4.855, 1.649, 18.845]]}, "structure_after_r2SCAN": {"cell_angstrom": [10.5, 10.5, 30.0], "elements": "O O O Si O O Si O O Si Si Si O O Si Si O Si O Si O Si Si Si O O Si O Si O O O Si Si O O Si O O Si O O Si O O O O O O O O O O Si O Si Si O O Si O O O O O O O O Si O O O O O O O Hf Hf Hf Hf Hf Hf O Hf O Hf O O O O Hf O Hf O O O Hf O O Hf O O O O O O Hf Hf O O O O Hf Hf O O O O O O O O O O Hf O O O O O Hf Hf Hf Hf O Hf O Hf O O O O O Hf O La La La O O O La O O O O La O La La La O O O", "tags": "10010000100000111011110111110010001010000100001011110011000110000111010121122221211111121222112222112211111121212121211121222121221122221212122111111111111111111111", "positions_angstrom": [[5.752, 6.781, 15.531], [1.394, 6.51, 7.672], [8.62, 4.161, 5.415], [0.929, 6.575, 11.261], [8.257, 10.079, 8.954], [5.277, 7.773, 5.886], [3.845, 8.242, 6.454], [9.301, 0.424, 6.853], [5.066, 8.814, 9.852], [4.896, 7.31, 9.165], [1.675, 0.043, 9.04], [8.517, 4.153, 8.542], [9.757, 8.275, 7.586], [2.667, 0.768, 8.003], [8.327, 10.343, 10.628], [7.588, 2.826, 10.874], [4.49, 0.218, 11.845], [6.628, 7.547, 6.74], [4.574, 6.24, 10.269], [3.329, 1.19, 11.145], [3.974, 2.134, 10.047], [5.322, 9.379, 11.304], [4.367, 3.67, 6.457], [8.811, 5.993, 16.275], [9.415, 9.574, 11.507], [0.436, 5.014, 11.422], [10.035, 5.35, 12.775], [10.65, 6.958, 12.716], [2.022, 5.938, 6.289], [6.277, 7.185, 8.307], [6.853, 9.918, 11.393], [3.202, 4.806, 6.323], [3.911, 0.792, 6.992], [8.727, 9.536, 7.504], [6.484, 2.443, 9.767], [3.847, 7.892, 8.058], [4.268, 6.141, 15.685], [3.892, 2.138, 6.034], [4.679, 3.568, 8.047], [0.535, 7.675, 8.392], [0.061, 2.708, 6.583], [10.711, 4.33, 13.89], [7.195, 4.681, 6.085], [7.486, 8.92, 6.672], [1.434, 8.998, 8.636], [0.747, 5.16, 5.572], [8.483, 5.4, 12.886], [3.81, 9.864, 6.212], [0.258, 7.136, 9.908], [8.48, 1.446, 10.96], [0.84, 9.092, 16.32], [2.609, 2.197, 12.141], [7.202, 4.192, 7.623], [10.064, 4.243, 6.234], [4.795, 8.15, 12.249], [4.069, 6.712, 11.788], [5.148, 2.332, 8.975], [7.341, 6.294, 6.024], [0.371, 0.977, 8.839], [10.73, 3.914, 15.474], [2.272, 0.126, 10.53], [2.702, 7.331, 5.7], [9.688, 4.899, 7.686], [8.979, 2.593, 8.659], [5.714, 4.137, 5.607], [2.47, 6.975, 11.5], [4.531, 5.6, 12.768], [8.192, 4.252, 10.169], [9.943, 1.676, 7.708], [7.886, 4.741, 15.86], [5.21, 1.019, 7.988], [8.006, 10.026, 14.634], [10.85, 0.684, 24.518], [2.963, 0.756, 17.423], [10.803, 1.909, 19.672], [2.101, 3.078, 22.502], [3.854, 4.495, 22.983], [2.101, 1.832, 24.09], [9.107, 7.077, 24.093], [2.054, 2.132, 13.984], [7.353, 4.496, 22.983], [9.192, 3.038, 20.341], [7.262, 9.543, 20.878], [9.16, 8.254, 20.442], [8.898, 7.28, 15.325], [3.906, 0.068, 19.092], [7.338, 4.273, 20.834], [9.112, 8.326, 22.51], [8.364, 1.096, 17.724], [2.103, 5.605, 22.703], [10.854, 9.741, 22.996], [2.105, 8.327, 22.51], [3.867, 5.512, 19.241], [5.59, 6.643, 18.894], [10.857, 8.373, 24.472], [3.852, 8.375, 24.466], [9.102, 1.83, 24.088], [3.851, 3.128, 24.458], [3.871, 6.984, 20.714], [7.228, 5.491, 19.152], [10.852, 3.126, 24.463], [5.602, 0.357, 22.699], [3.997, 9.508, 20.842], [2.283, 9.116, 18.81], [8.807, 9.312, 18.729], [3.112, 7.251, 15.283], [5.591, 8.067, 20.41], [8.038, 2.829, 16.799], [5.604, 5.609, 22.695], [7.5, 6.992, 20.466], [7.35, 3.126, 24.454], [5.334, 9.85, 15.401], [3.851, 9.743, 22.992], [7.26, 0.215, 19.188], [3.857, 5.932, 24.511], [3.917, 4.184, 20.87], [9.105, 0.353, 22.704], [10.822, 4.159, 20.877], [5.661, 9.369, 18.714], [2.672, 3.755, 18.656], [3.852, 0.687, 24.514], [10.605, 7.038, 20.21], [2.1, 0.355, 22.705], [5.6, 3.083, 22.5], [7.352, 9.744, 22.991], [7.51, 1.762, 20.438], [7.354, 5.933, 24.51], [9.739, 2.685, 15.783], [9.108, 3.078, 22.502], [9.105, 5.606, 22.699], [1.984, 2.985, 20.31], [5.549, 2.8, 20.355], [5.601, 1.833, 24.084], [5.606, 7.079, 24.089], [10.853, 5.931, 24.515], [10.854, 4.492, 22.988], [3.729, 5.762, 17.19], [2.104, 7.078, 24.094], [5.622, 4.081, 18.782], [7.355, 8.375, 24.463], [3.574, 1.653, 20.322], [5.604, 8.331, 22.507], [7.35, 0.686, 24.512], [1.933, 7.94, 20.428], [1.736, 3.374, 15.66], [9.895, 9.199, 13.771], [6.26, 0.888, 13.966], [1.506, 6.984, 17.043], [3.74, 1.575, 14.686], [6.929, 2.964, 12.346], [1.248, 0.402, 14.128], [6.977, 8.593, 16.295], [6.428, 2.452, 15.718], [8.513, 3.835, 18.556], [10.853, 9.506, 20.822], [8.343, 6.509, 17.74], [10.821, 0.006, 18.123], [10.358, 5.265, 16.349], [3.042, 9.789, 15.439], [4.053, 2.983, 16.798], [6.428, 4.808, 13.792], [4.393, 4.607, 15.128], [2.114, 6.406, 19.081], [5.551, 1.396, 18.802]]}, "run_times": ["melt and quench of 2 cells with the learned potential PET-MAD, 64 runs (164 atoms): 2,375 to 5,383 s each on 4 vCPUs (AMD EPYC, Intel Xeon).", "r²SCAN relaxation, 128 runs (164 atoms): 133 to 978 s each on 16 vCPUs (AMD EPYC, Intel Xeon).", "HSE06 single point, 4 runs (164 atoms): 462 to 799 s each on 16 vCPUs (AMD EPYC, Intel Xeon)."]}